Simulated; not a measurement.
{"subject": "A step of wet etching: the Si–Si bond of SiF₃–Si(GeH₃)₃, attacked in water by OH⁻, with 3 further water molecules", "context": "The cluster is a free molecule that stands for one site of SiGe, with no lattice to hold it. The etchant is met in TMAH, KOH and ammonia baths. Clusters and etchants are crossed systematically, so this needn't be a workable etch, and one step's rate isn't a film's etch rate.", "cluster_smiles": "F[Si:1](F)(F)[Si:2]([GeH3])([GeH3])[GeH3]", "etchant_smiles": "[OH-:3]", "numbered_atoms": "1 is the centre, 2 leaves it, and 3 or an atom like it attacks. Protons on N, O, S and halogens are free to move, so the names are of the starting forms.", "total_charge": -1, "method": {"search": "A learned potential (OrbMol-v2), with a correction for the solvent that we fitted to DFT, searched at random for the complexes, intermediates and saddles, with protons passing directly or by way of the other molecules. It kept only paths on which the named etchant breaks the named bond, though a water may bind the centre too, and which leave the cluster's other bonds whole. So an attack by another of the molecules, on another bond or on a capping group may be faster. Most of that search ran on a quicker network that we taught to copy the potential, which then refined the lowest. All structures are closed shells, so no path by way of radicals, or of the solid's own electrons and holes, was searched.", "structures_and_vibrations": "B3LYP-D4 in PySCF, in a C-PCM continuum of water with SMD's radii (but at least 2 Å for metals), then converged the lowest candidates, followed each saddle downhill to both its ends by relaxations in short steps, and gave the vibrations, by differences of its forces. Its basis is def2-SVP on H to F, and def2-TZVP on heavier atoms without the main groups' f functions, with diffuse functions on N, chalcogens and halogens. Every structure, vibration and energy here is from DFT or beyond. ", "energies": "Final energies are single points by PySCF, in the def2-TZVPD basis with density fitting, in SMD's continuum of water at 25 °C, with SMD18's radii for Br and I and at least 2 Å for each metal. Elements past Kr have def2's scalar-relativistic core potentials, and there is no other relativity, no spin–orbit coupling and no counterpoise correction. The second continuum is C-PCM, with 1.2 times the van der Waals radii (1.32 Å for H, and at least 2.4 Å for metals) and no surface tensions. The values in a vacuum are on the same structures. There most ions with two or more negative charges don't bind their last electrons, which only the basis holds in. CCSD(T) is a composite estimate of its basis limit in a vacuum, with ωB97M-V's solvation energy added: Hartree–Fock in quadruple zeta, MP2's correlation extrapolated from triple and quadruple zeta (both by PySCF), and Psi4's DLPNO-CCSD(T) less its local MP2 in triple zeta, with its normal cut-offs, but for a tight one on pairs and looser ones on triples. The bases are jun-cc-pV(n+d)Z for H, B to F and Al to Cl, cc-pwCVnZ for the d block, and aug-cc-pwCVnZ less its highest diffuse shell for the heavier p block, with core potentials from Cu on. The d block's outer cores and the heavier p block's d shells are correlated, and other cores are frozen. On 14 small reactions of ours, the local approximation was 0.014 eV (0.6% of their mean size) from canonical CCSD(T) on average, and at most 0.04 eV (3%), and bound every complex a little too weakly.", "charges_and_bond_orders": "Charges, Wiberg's bond orders (both in intrinsic atomic orbitals) and frontier levels are ωB97M-V's in SMD. Atoms are numbered by their lines in that point's own structure, and angles are in degrees.", "free_energies": "A free energy adds to each method's energy the zero-point and thermal terms of a rigid rotor and harmonic oscillator, with Grimme's free-rotor entropy for soft modes, at 1 mol/L. Each state is the lowest arrangement that was found for it, with no symmetry number or entropy of conformers, so values are for one bond. Changes of conformer and of hydrogen bonds, the moves of protons away from an intermediate's centre or within the reactants' and products' complexes, and a metal's uptake of water are all taken to be fast.", "barriers_and_rates": "The barrier is the largest rise in free energy along the path, from the separate reactants, their complex, or any intermediate that is reached before that rise's top. B3LYP-D4, with estimated thermal terms, judges which minima off the path are so reached. But where such a minimum seemed deep enough to raise the barrier, and its way in lay within about 30 kJ/mol of that top, ωB97M-V at 25 °C settles it for all methods. Every method's barrier is along the path that is lowest by ωB97M-V, which needn't be its own lowest. Rates are Eyring's, with no tunnelling or recrossing. The continuum is that of pure water at 25 °C at every temperature, which is a rough stand-in for a hot or concentrated bath, and its own entropy is counted in the energy. Bringing molecules together costs a gas's entropy here, so a barrier from the separate reactants probably grows too fast with temperature, by roughly 15 kJ/mol in 100 K, and these rates give no reliable activation energy."}, "known_errors": "These calculations missed their check against measurements, in every method. On 31 measured rates of molecules in water, ωB97M-V's barriers are 13 kJ/mol (17%) off on average, which is over a hundredfold in rate. It orders 49 of 53 clearly different pairs of molecules' rates rightly, but its differences are about as far off as the measured ones are large. Against 19 etch rates of Si, Ge and their compounds, each taken as one site's barrier, it's 27 kJ/mol (30%) off, and orders only 16 of 21 clear pairs rightly, so it doesn't predict selectivities. Its 22 activation energies are 30 kJ/mol (51%) too low on average. No molecule tested an oxidation, fluoride's attack on Si, or any bond of Si or Ge but Si–O, and nothing tested HfO₂, ZrO₂, a low-k film or any III–V compound but AlN. For Si–Si and Si–H bonds, ωB97M-V's barriers are 4 kJ/mol (5%) off on average against five etch rates of silicon, in baths with no oxidant. Water's own path also runs in such a bath, so a barrier above water's doesn't mean that this etchant slows the step. In our own tests, three new searches in place of the one, with an earlier and less thorough way of following them up, moved 102 barriers by 4 kJ/mol (6%) on average, 13 of them by over 10, and by at most 26. Converging and vibrating the structures again in a triple-zeta basis on every atom moved 21 smaller cases' barriers by 1.2 kJ/mol (1.4%) on average, and by at most 4. The forces leave out the grid's response. Adding it, on a finer grid, moved 34 structures' free energies by 0.3 kJ/mol on average (0.4% of a typical barrier), and by at most 3.", "separate_reactants": {"about": "The zero of every level is the cluster alone at 1 mol/L, and the etchant together with its waters at 1 mol/L, each in the continuum.", "cluster": {"centre": "Si2", "centre's_charge": 1.71, "centre's_neighbours": [{"atoms": "Si2–Si5", "group": "Si(Ge)(Ge)(Ge), which leaves", "length_ang": 2.312, "bond_order": 0.93, "charge": -0.16}, {"atoms": "Si2–F1", "group": "F", "length_ang": 1.608, "bond_order": 0.64, "charge": -0.58, "hydrogen_bonds_accepted": 0, "angle_from_the_leaving_atom": 114}, {"atoms": "Si2–F3", "group": "F", "length_ang": 1.608, "bond_order": 0.65, "charge": -0.58, "hydrogen_bonds_accepted": 0, "angle_from_the_leaving_atom": 114}, {"atoms": "Si2–F4", "group": "F", "length_ang": 1.608, "bond_order": 0.65, "charge": -0.58, "hydrogen_bonds_accepted": 0, "angle_from_the_leaving_atom": 114}], "highest_filled_eV": -9.735, "lowest_empty_eV": 0.892, "imaginary_modes_counted_as_real_per_cm": ["30i"]}, "etchant_with_its_waters": {"molecules": "OH⁻ + 3 H₂O", "highest_filled_eV": -9.85}}, "mechanism": "associative: the centre takes a new group, and the bond breaks afterwards", "lowest_path_found": [{"point": "saddle 1", "what": "Between the two ends of its descents, Si2–O9 forms, H22 moves from O9 to O10 and H26 moves from O10 to O11.", "unstable_mode_per_cm": "778i", "that_mode_mostly_changes": ["O11–H26", "O10–H26"], "free_energy_at_25_C_kJ_per_mol": {"ωB97M-V": 40.6, "PBE0-D3(BJ)": 44.0, "r²SCAN-D4": 34.3, "LC-ωPBE-D3(BJ)": 44.7, "ωB97M-V in C-PCM": 39.7}, "energy_without_thermal_terms_by_ωB97M-V_kJ_per_mol": -21.1, "centre": "Si2", "centre's_charge": 1.68, "centre's_neighbours": [{"atoms": "Si2–Si5", "group": "Si(Ge)(Ge)(Ge), which leaves", "length_ang": 2.323, "bond_order": 0.92, "charge": -0.13}, {"atoms": "Si2–F1", "group": "F", "length_ang": 1.639, "bond_order": 0.59, "charge": -0.6, "hydrogen_bonds_accepted": 0, "angle_from_the_leaving_atom": 104}, {"atoms": "Si2–F3", "group": "F", "length_ang": 1.613, "bond_order": 0.63, "charge": -0.58, "hydrogen_bonds_accepted": 0, "angle_from_the_leaving_atom": 119}, {"atoms": "Si2–F4", "group": "F", "length_ang": 1.612, "bond_order": 0.64, "charge": -0.58, "hydrogen_bonds_accepted": 0, "angle_from_the_leaving_atom": 122}, {"atoms": "Si2–O9", "group": "OH₂", "length_ang": 2.423, "bond_order": 0.17, "charge": -0.75, "hydrogen_bonds_accepted": 1, "angle_from_the_leaving_atom": 83}], "other_changing_bonds": [{"atoms": "O9–H22", "length_ang": 1.024, "bond_order": 0.66}, {"atoms": "O10–H22", "length_ang": 1.562, "bond_order": 0.19}, {"atoms": "O10–H26", "length_ang": 1.17, "bond_order": 0.48}, {"atoms": "O11–H26", "length_ang": 1.267, "bond_order": 0.39}]}, {"point": "intermediate 1", "what": "an adduct", "molecules": "Ge₃Si₂H₁₀OF₃⁻ + 3 H₂O", "free_energy_at_25_C_kJ_per_mol": {"ωB97M-V": -70.3, "PBE0-D3(BJ)": -61.8, "r²SCAN-D4": -66.5, "LC-ωPBE-D3(BJ)": -66.2, "ωB97M-V in C-PCM": -78.0}, "energy_without_thermal_terms_by_ωB97M-V_kJ_per_mol": -150.0, "centre": "Si2", "centre's_charge": 1.69, "centre's_neighbours": [{"atoms": "Si2–Si5", "group": "Si(Ge)(Ge)(Ge), which leaves", "length_ang": 2.351, "bond_order": 0.83, "charge": -0.15}, {"atoms": "Si2–F1", "group": "F", "length_ang": 1.734, "bond_order": 0.47, "charge": -0.66, "hydrogen_bonds_accepted": 0, "angle_from_the_leaving_atom": 89}, {"atoms": "Si2–F3", "group": "F", "length_ang": 1.723, "bond_order": 0.48, "charge": -0.66, "hydrogen_bonds_accepted": 0, "angle_from_the_leaving_atom": 92}, {"atoms": "Si2–F4", "group": "F", "length_ang": 1.656, "bond_order": 0.58, "charge": -0.61, "hydrogen_bonds_accepted": 0, "angle_from_the_leaving_atom": 122}, {"atoms": "Si2–O11", "group": "OH", "length_ang": 1.673, "bond_order": 0.7, "charge": -0.9, "hydrogen_bonds_accepted": 1, "angle_from_the_leaving_atom": 122}]}, {"point": "saddle 2", "what": "Between the two ends of its descents, Si2–O9 forms.", "unstable_mode_per_cm": "67i", "that_mode_mostly_changes": ["Si2–O9"], "free_energy_at_25_C_kJ_per_mol": {"ωB97M-V": -36.0, "PBE0-D3(BJ)": -18.7, "r²SCAN-D4": -29.8, "LC-ωPBE-D3(BJ)": -25.5, "ωB97M-V in C-PCM": -52.0}, "energy_without_thermal_terms_by_ωB97M-V_kJ_per_mol": -117.9, "centre": "Si2", "centre's_charge": 1.68, "centre's_neighbours": [{"atoms": "Si2–Si5", "group": "Si(Ge)(Ge)(Ge), which leaves", "length_ang": 2.389, "bond_order": 0.79, "charge": -0.1}, {"atoms": "Si2–F1", "group": "F", "length_ang": 1.718, "bond_order": 0.49, "charge": -0.65, "hydrogen_bonds_accepted": 0, "angle_from_the_leaving_atom": 91}, {"atoms": "Si2–F3", "group": "F", "length_ang": 1.705, "bond_order": 0.49, "charge": -0.64, "hydrogen_bonds_accepted": 0, "angle_from_the_leaving_atom": 89}, {"atoms": "Si2–F4", "group": "F", "length_ang": 1.681, "bond_order": 0.53, "charge": -0.63, "hydrogen_bonds_accepted": 0, "angle_from_the_leaving_atom": 97}, {"atoms": "Si2–O9", "group": "OH₂", "length_ang": 2.296, "bond_order": 0.2, "charge": -0.74, "hydrogen_bonds_accepted": 0, "angle_from_the_leaving_atom": 81}, {"atoms": "Si2–O12", "group": "OH", "length_ang": 1.727, "bond_order": 0.62, "charge": -0.88, "hydrogen_bonds_accepted": 1, "angle_from_the_leaving_atom": 165}]}, {"point": "intermediate 2", "what": "an adduct", "molecules": "Ge₃Si₂H₁₂O₂F₃⁻ + 2 H₂O", "free_energy_at_25_C_kJ_per_mol": {"ωB97M-V": -37.8, "PBE0-D3(BJ)": -23.8, "r²SCAN-D4": -32.6, "LC-ωPBE-D3(BJ)": -29.4, "ωB97M-V in C-PCM": -47.4}, "energy_without_thermal_terms_by_ωB97M-V_kJ_per_mol": -125.8, "centre": "Si2", "centre's_charge": 1.71, "centre's_neighbours": [{"atoms": "Si2–Si5", "group": "Si(Ge)(Ge)(Ge), which leaves", "length_ang": 2.42, "bond_order": 0.74, "charge": -0.14}, {"atoms": "Si2–F1", "group": "F", "length_ang": 1.701, "bond_order": 0.51, "charge": -0.64, "hydrogen_bonds_accepted": 0, "angle_from_the_leaving_atom": 91}, {"atoms": "Si2–F3", "group": "F", "length_ang": 1.717, "bond_order": 0.49, "charge": -0.65, "hydrogen_bonds_accepted": 0, "angle_from_the_leaving_atom": 89}, {"atoms": "Si2–F4", "group": "F", "length_ang": 1.703, "bond_order": 0.51, "charge": -0.65, "hydrogen_bonds_accepted": 0, "angle_from_the_leaving_atom": 177}, {"atoms": "Si2–O9", "group": "OH", "length_ang": 1.744, "bond_order": 0.59, "charge": -0.9, "hydrogen_bonds_accepted": 1, "angle_from_the_leaving_atom": 92}, {"atoms": "Si2–O12", "group": "OH₂", "length_ang": 2.033, "bond_order": 0.32, "charge": -0.71, "hydrogen_bonds_accepted": 0, "angle_from_the_leaving_atom": 92}]}, {"point": "saddle 3", "what": "Between the two ends of its descents, Si2–Si5 breaks.", "unstable_mode_per_cm": "46i", "that_mode_mostly_changes": ["Si2–Si5"], "free_energy_at_25_C_kJ_per_mol": {"ωB97M-V": -21.3, "PBE0-D3(BJ)": -4.6, "r²SCAN-D4": -14.5, "LC-ωPBE-D3(BJ)": 8.7, "ωB97M-V in C-PCM": -28.3}, "energy_without_thermal_terms_by_ωB97M-V_kJ_per_mol": -100.6, "centre": "Si2", "centre's_charge": 1.97, "centre's_neighbours": [{"atoms": "Si2–Si5", "group": "Si(Ge)(Ge)(Ge), which leaves", "length_ang": 3.308, "bond_order": 0.14, "charge": -0.33}, {"atoms": "Si2–F1", "group": "F", "length_ang": 1.664, "bond_order": 0.54, "charge": -0.63, "hydrogen_bonds_accepted": 0, "angle_from_the_leaving_atom": 87}, {"atoms": "Si2–F3", "group": "F", "length_ang": 1.643, "bond_order": 0.57, "charge": -0.62, "hydrogen_bonds_accepted": 0, "angle_from_the_leaving_atom": 173}, {"atoms": "Si2–F4", "group": "F", "length_ang": 1.676, "bond_order": 0.53, "charge": -0.63, "hydrogen_bonds_accepted": 0, "angle_from_the_leaving_atom": 80}, {"atoms": "Si2–O9", "group": "OH₂", "length_ang": 1.797, "bond_order": 0.49, "charge": -0.7, "hydrogen_bonds_accepted": 0, "angle_from_the_leaving_atom": 76}, {"atoms": "Si2–O12", "group": "OH", "length_ang": 1.679, "bond_order": 0.7, "charge": -0.92, "hydrogen_bonds_accepted": 0, "angle_from_the_leaving_atom": 81}], "other_imaginary_modes_counted_as_real_per_cm": ["27i"]}, {"point": "intermediate 3", "what": "an intermediate with the bond broken and a new group on the centre", "molecules": "SiH₃O₂F₃ + Ge₃SiH₉⁻ + 2 H₂O", "free_energy_at_25_C_kJ_per_mol": {"ωB97M-V": -42.0, "PBE0-D3(BJ)": -32.3, "r²SCAN-D4": -43.9, "LC-ωPBE-D3(BJ)": -17.9, "ωB97M-V in C-PCM": -60.1}, "energy_without_thermal_terms_by_ωB97M-V_kJ_per_mol": -124.7, "centre": "Si2", "centre's_charge": 2.03, "centre's_neighbours": [{"atoms": "Si2–Si5", "group": "Si(Ge)(Ge)(Ge), which leaves", "length_ang": 4.172, "bond_order": 0, "charge": -0.36}, {"atoms": "Si2–F1", "group": "F", "length_ang": 1.627, "bond_order": 0.6, "charge": -0.6, "hydrogen_bonds_accepted": 0, "angle_from_the_leaving_atom": 67}, {"atoms": "Si2–F3", "group": "F", "length_ang": 1.628, "bond_order": 0.6, "charge": -0.6, "hydrogen_bonds_accepted": 0, "angle_from_the_leaving_atom": 133}, {"atoms": "Si2–F4", "group": "F", "length_ang": 1.676, "bond_order": 0.55, "charge": -0.63, "hydrogen_bonds_accepted": 0, "angle_from_the_leaving_atom": 136}, {"atoms": "Si2–O9", "group": "OH₂", "length_ang": 1.83, "bond_order": 0.45, "charge": -0.72, "hydrogen_bonds_accepted": 0, "angle_from_the_leaving_atom": 46}, {"atoms": "Si2–O12", "group": "OH", "length_ang": 1.655, "bond_order": 0.71, "charge": -0.88, "hydrogen_bonds_accepted": 1, "angle_from_the_leaving_atom": 69}]}, {"point": "saddle 4", "what": "Between the two ends of its descents, H22 moves from O9 to Si5.", "unstable_mode_per_cm": "757i", "that_mode_mostly_changes": ["O9–H22", "Si5–H22"], "free_energy_at_25_C_kJ_per_mol": {"ωB97M-V": -39.8, "PBE0-D3(BJ)": -34.0, "r²SCAN-D4": -49.9, "LC-ωPBE-D3(BJ)": -22.9, "ωB97M-V in C-PCM": -57.8}, "energy_without_thermal_terms_by_ωB97M-V_kJ_per_mol": -111.1, "centre": "Si2", "centre's_charge": 2.02, "centre's_neighbours": [{"atoms": "Si2–Si5", "group": "Si(Ge)(Ge)(Ge), which leaves", "length_ang": 4.097, "bond_order": 0, "charge": -0.24}, {"atoms": "Si2–F1", "group": "F", "length_ang": 1.635, "bond_order": 0.59, "charge": -0.6, "hydrogen_bonds_accepted": 0, "angle_from_the_leaving_atom": 70}, {"atoms": "Si2–F3", "group": "F", "length_ang": 1.637, "bond_order": 0.59, "charge": -0.6, "hydrogen_bonds_accepted": 0, "angle_from_the_leaving_atom": 133}, {"atoms": "Si2–F4", "group": "F", "length_ang": 1.691, "bond_order": 0.54, "charge": -0.64, "hydrogen_bonds_accepted": 0, "angle_from_the_leaving_atom": 137}, {"atoms": "Si2–O9", "group": "OH₂", "length_ang": 1.781, "bond_order": 0.51, "charge": -0.78, "hydrogen_bonds_accepted": 0, "angle_from_the_leaving_atom": 44}, {"atoms": "Si2–O12", "group": "OH", "length_ang": 1.665, "bond_order": 0.7, "charge": -0.89, "hydrogen_bonds_accepted": 1, "angle_from_the_leaving_atom": 69}], "other_changing_bonds": [{"atoms": "Si5–H22", "length_ang": 1.87, "bond_order": 0.48}, {"atoms": "O9–H22", "length_ang": 1.206, "bond_order": 0.42}], "other_imaginary_modes_counted_as_real_per_cm": ["14i"]}, {"point": "the products' complex", "molecules": "SiH₂O₂F₃⁻ + Ge₃SiH₁₀ + 2 H₂O", "free_energy_at_25_C_kJ_per_mol": {"ωB97M-V": -168.9, "PBE0-D3(BJ)": -141.5, "r²SCAN-D4": -158.1, "LC-ωPBE-D3(BJ)": -155.1, "ωB97M-V in C-PCM": -169.4}, "energy_without_thermal_terms_by_ωB97M-V_kJ_per_mol": -242.9, "centre": "Si2", "centre's_charge": 2.0, "centre's_neighbours": [{"atoms": "Si2–Si5", "group": "SiH(Ge)(Ge)(Ge), which leaves", "length_ang": 4.586, "bond_order": 0, "charge": 0.13}, {"atoms": "Si2–F1", "group": "F", "length_ang": 1.691, "bond_order": 0.5, "charge": -0.66, "hydrogen_bonds_accepted": 0}, {"atoms": "Si2–F3", "group": "F", "length_ang": 1.713, "bond_order": 0.5, "charge": -0.66, "hydrogen_bonds_accepted": 0}, {"atoms": "Si2–F4", "group": "F", "length_ang": 1.645, "bond_order": 0.59, "charge": -0.61, "hydrogen_bonds_accepted": 0}, {"atoms": "Si2–O11", "group": "OH", "length_ang": 1.675, "bond_order": 0.69, "charge": -0.89, "hydrogen_bonds_accepted": 1}, {"atoms": "Si2–O12", "group": "OH", "length_ang": 1.678, "bond_order": 0.68, "charge": -0.88, "hydrogen_bonds_accepted": 1}]}], "barrier": {"at_25_C_kJ_per_mol": {"ωB97M-V": 49.0, "PBE0-D3(BJ)": 57.2, "r²SCAN-D4": 52.0, "LC-ωPBE-D3(BJ)": 74.9, "ωB97M-V in C-PCM": 49.7}, "range_over_the_methods_kJ_per_mol": 25.9, "that_range_as_percent_of_ωB97M-V's_barrier": 53, "by_ωB97M-V_it_runs": "from intermediate 1 to saddle 3", "its_parts_by_ωB97M-V_kJ_per_mol": {"energy_in_a_vacuum": 54.3, "the_continuum": -5.0, "zero_point_energy": -3.7, "thermal_enthalpy": -2.2, "minus_T_times_entropy": 5.6}, "the_same_rise_by_the_structures'_B3LYP-D4_kJ_per_mol": 74.0}, "rates": [{"celsius": 25, "barrier_by_ωB97M-V_kJ_per_mol": 49.0, "log10_of_the_rate_per_second_with_1_mol_per_L_of_etchant": {"ωB97M-V": 4.2, "PBE0-D3(BJ)": 2.8, "r²SCAN-D4": 3.7, "LC-ωPBE-D3(BJ)": -0.3, "ωB97M-V in C-PCM": 4.1}}, {"celsius": 80, "barrier_by_ωB97M-V_kJ_per_mol": 51.8, "log10_of_the_rate_per_second_with_1_mol_per_L_of_etchant": {"ωB97M-V": 5.2, "PBE0-D3(BJ)": 4.3, "r²SCAN-D4": 5.0, "LC-ωPBE-D3(BJ)": 1.6, "ωB97M-V in C-PCM": 5.3}}], "no_reactants'_complex": "By ωB97M-V at 25 °C, the lowest that was found lies above both the separate reactants and a saddle or held point that leads on from it, so it's left out, and the path starts from the separate reactants.", "another_path": {"mechanism": "associative: the centre takes a new group, and the bond breaks afterwards", "points": ["saddle 1", "intermediate 1", {"point": "saddle 5", "what": "Between the two ends of its descents, Si2–Si5 breaks.", "unstable_mode_per_cm": "68i", "that_mode_mostly_changes": ["Si2–Si5"], "free_energy_at_25_C_kJ_per_mol": {"ωB97M-V": -24.7, "PBE0-D3(BJ)": -16.1, "r²SCAN-D4": -22.8, "LC-ωPBE-D3(BJ)": 0.4, "ωB97M-V in C-PCM": -39.4}, "energy_without_thermal_terms_by_ωB97M-V_kJ_per_mol": -100.9, "centre": "Si2", "centre's_charge": 2.02, "centre's_neighbours": [{"atoms": "Si2–Si5", "group": "Si(Ge)(Ge)(Ge), which leaves", "length_ang": 3.138, "bond_order": 0.21, "charge": -0.37}, {"atoms": "Si2–F1", "group": "F", "length_ang": 1.603, "bond_order": 0.63, "charge": -0.57, "hydrogen_bonds_accepted": 0, "angle_from_the_leaving_atom": 73}, {"atoms": "Si2–F3", "group": "F", "length_ang": 1.602, "bond_order": 0.63, "charge": -0.57, "hydrogen_bonds_accepted": 0, "angle_from_the_leaving_atom": 80}, {"atoms": "Si2–F4", "group": "F", "length_ang": 1.622, "bond_order": 0.6, "charge": -0.6, "hydrogen_bonds_accepted": 0, "angle_from_the_leaving_atom": 170}, {"atoms": "Si2–O9", "group": "OH", "length_ang": 1.593, "bond_order": 0.86, "charge": -0.93, "hydrogen_bonds_accepted": 0, "angle_from_the_leaving_atom": 88}]}, {"point": "intermediate 4", "what": "an intermediate with the bond broken and a new group on the centre", "molecules": "SiHOF₃ + Ge₃SiH₉⁻ + 3 H₂O", "free_energy_at_25_C_kJ_per_mol": {"ωB97M-V": -33.8, "PBE0-D3(BJ)": -28.0, "r²SCAN-D4": -36.3, "LC-ωPBE-D3(BJ)": -4.0, "ωB97M-V in C-PCM": -51.6}, "energy_without_thermal_terms_by_ωB97M-V_kJ_per_mol": -107.0, "centre": "Si2", "centre's_charge": 2.12, "centre's_neighbours": [{"atoms": "Si2–Si5", "group": "Si(Ge)(Ge)(Ge), which leaves", "length_ang": 4.637, "bond_order": 0, "charge": -0.37}, {"atoms": "Si2–F1", "group": "F", "length_ang": 1.589, "bond_order": 0.65, "charge": -0.57, "hydrogen_bonds_accepted": 0, "angle_from_the_leaving_atom": 112}, {"atoms": "Si2–F3", "group": "F", "length_ang": 1.59, "bond_order": 0.65, "charge": -0.57, "hydrogen_bonds_accepted": 0, "angle_from_the_leaving_atom": 53}, {"atoms": "Si2–F4", "group": "F", "length_ang": 1.594, "bond_order": 0.65, "charge": -0.57, "hydrogen_bonds_accepted": 0, "angle_from_the_leaving_atom": 141}, {"atoms": "Si2–O11", "group": "OH", "length_ang": 1.577, "bond_order": 0.87, "charge": -0.94, "hydrogen_bonds_accepted": 1, "angle_from_the_leaving_atom": 64}]}, {"point": "saddle 6", "what": "Between the two ends of its descents, H22 moves from O9 to O11.", "unstable_mode_per_cm": "500i", "that_mode_mostly_changes": ["O9–H22", "O11–H22"], "free_energy_at_25_C_kJ_per_mol": {"ωB97M-V": -30.9, "PBE0-D3(BJ)": -29.7, "r²SCAN-D4": -39.7, "LC-ωPBE-D3(BJ)": -5.2, "ωB97M-V in C-PCM": -44.6}, "energy_without_thermal_terms_by_ωB97M-V_kJ_per_mol": -99.9, "note": "By ωB97M-V, with the thermal terms, it lies under a neighbouring minimum, and so is no barrier from that side.", "centre": "Si2", "centre's_charge": 2.09, "centre's_neighbours": [{"atoms": "Si2–Si5", "group": "Si(Ge)(Ge)(Ge), which leaves", "length_ang": 4.328, "bond_order": 0, "charge": -0.38}, {"atoms": "Si2–F1", "group": "F", "length_ang": 1.598, "bond_order": 0.64, "charge": -0.58, "hydrogen_bonds_accepted": 0, "angle_from_the_leaving_atom": 68}, {"atoms": "Si2–F3", "group": "F", "length_ang": 1.599, "bond_order": 0.64, "charge": -0.58, "hydrogen_bonds_accepted": 0, "angle_from_the_leaving_atom": 172}, {"atoms": "Si2–F4", "group": "F", "length_ang": 1.598, "bond_order": 0.64, "charge": -0.58, "hydrogen_bonds_accepted": 0, "angle_from_the_leaving_atom": 75}, {"atoms": "Si2–O9", "group": "O", "length_ang": 1.567, "bond_order": 0.95, "charge": -1.0, "hydrogen_bonds_accepted": 2, "angle_from_the_leaving_atom": 74}], "other_changing_bonds": [{"atoms": "O9–H22", "length_ang": 1.215, "bond_order": 0.41}, {"atoms": "O11–H22", "length_ang": 1.198, "bond_order": 0.43}]}, {"point": "intermediate 5", "what": "an intermediate with the bond broken and a new group on the centre", "molecules": "SiOF₃⁻ + Ge₃SiH₉⁻ + H₃O⁺ + 2 H₂O", "free_energy_at_25_C_kJ_per_mol": {"ωB97M-V": -23.7, "PBE0-D3(BJ)": -23.3, "r²SCAN-D4": -33.1, "LC-ωPBE-D3(BJ)": 0.9, "ωB97M-V in C-PCM": -38.5}, "energy_without_thermal_terms_by_ωB97M-V_kJ_per_mol": -95.1, "centre": "Si2", "centre's_charge": 2.07, "centre's_neighbours": [{"atoms": "Si2–Si5", "group": "Si(Ge)(Ge)(Ge), which leaves", "length_ang": 4.662, "bond_order": 0, "charge": -0.36}, {"atoms": "Si2–F1", "group": "F", "length_ang": 1.603, "bond_order": 0.63, "charge": -0.59, "hydrogen_bonds_accepted": 0, "angle_from_the_leaving_atom": 110}, {"atoms": "Si2–F3", "group": "F", "length_ang": 1.603, "bond_order": 0.63, "charge": -0.58, "hydrogen_bonds_accepted": 0, "angle_from_the_leaving_atom": 54}, {"atoms": "Si2–F4", "group": "F", "length_ang": 1.606, "bond_order": 0.63, "charge": -0.59, "hydrogen_bonds_accepted": 0, "angle_from_the_leaving_atom": 143}, {"atoms": "Si2–O11", "group": "O", "length_ang": 1.557, "bond_order": 1.0, "charge": -1.04, "hydrogen_bonds_accepted": 2, "angle_from_the_leaving_atom": 64}], "imaginary_modes_counted_as_real_per_cm": ["28i"]}, {"point": "saddle 7", "what": "Between the two ends of its descents, H24 moves from O10 to Si5.", "unstable_mode_per_cm": "774i", "that_mode_mostly_changes": ["O10–H24", "Si5–H24"], "free_energy_at_25_C_kJ_per_mol": {"ωB97M-V": -16.6, "PBE0-D3(BJ)": -18.5, "r²SCAN-D4": -32.8, "LC-ωPBE-D3(BJ)": 1.2, "ωB97M-V in C-PCM": -29.0}, "energy_without_thermal_terms_by_ωB97M-V_kJ_per_mol": -85.6, "centre": "Si2", "centre's_charge": 2.05, "centre's_neighbours": [{"atoms": "Si2–Si5", "group": "Si(Ge)(Ge)(Ge), which leaves", "length_ang": 4.634, "bond_order": 0, "charge": -0.26}, {"atoms": "Si2–F1", "group": "F", "length_ang": 1.607, "bond_order": 0.62, "charge": -0.59, "hydrogen_bonds_accepted": 0, "angle_from_the_leaving_atom": 62}, {"atoms": "Si2–F3", "group": "F", "length_ang": 1.606, "bond_order": 0.62, "charge": -0.59, "hydrogen_bonds_accepted": 0, "angle_from_the_leaving_atom": 94}, {"atoms": "Si2–F4", "group": "F", "length_ang": 1.608, "bond_order": 0.62, "charge": -0.59, "hydrogen_bonds_accepted": 0, "angle_from_the_leaving_atom": 160}, {"atoms": "Si2–O9", "group": "O", "length_ang": 1.554, "bond_order": 1.04, "charge": -1.07, "hydrogen_bonds_accepted": 2, "angle_from_the_leaving_atom": 65}], "other_changing_bonds": [{"atoms": "Si5–H24", "length_ang": 1.898, "bond_order": 0.46}, {"atoms": "O10–H24", "length_ang": 1.187, "bond_order": 0.45}]}, "the products' complex"], "barrier_at_25_C_kJ_per_mol": {"ωB97M-V": 53.7, "PBE0-D3(BJ)": 45.7, "r²SCAN-D4": 43.8, "LC-ωPBE-D3(BJ)": 67.4, "ωB97M-V in C-PCM": 49.0}}, "net_reaction": {"about": "That bond's reaction with the neutral reagent, between separate molecules in the continuum with no explicit water, each at 1 mol/L but for water, which is pure. Against eight measured equilibria, ωB97M-V's net reactions are 28 kJ/mol (109%) too favourable for the four in which HF replaces a borate's OH, and 6 (47%) off on average for the rest.", "smiles": "F[Si](F)(F)[Si]([GeH3])([GeH3])[GeH3] + O >> O[Si](F)(F)F + [GeH3][SiH]([GeH3])[GeH3]", "free_energy_at_25_C_kJ_per_mol": {"ωB97M-V": -102.2, "PBE0-D3(BJ)": -85.0, "r²SCAN-D4": -101.0, "LC-ωPBE-D3(BJ)": -88.1, "CCSD(T)": -103.8, "ωB97M-V in C-PCM": -112.1}, "energy_without_thermal_terms_by_ωB97M-V_kJ_per_mol": -80.3}, "other_saddles_or_held_points": {"about": "These are the structures' own B3LYP-D4 energies, with no thermal terms, above the separate reactants. None is on the paths above.", "list": [{"between": ["the products' complex", "an intermediate with the bond broken and a new group on the centre"], "is_a_saddle": true, "energy_kJ_per_mol": -65.0, "changing_bonds_ang": ["Si–H 1.88", "O–H 1.20"]}, {"between": ["intermediate 2", "an intermediate with the bond broken and a new group on the centre"], "is_a_saddle": true, "energy_kJ_per_mol": -53.0, "changing_bonds_ang": ["Si–Si 3.40", "O–H 1.42", "O–H 1.07"]}, {"between": ["the products' complex", "intermediate 1"], "is_a_saddle": true, "energy_kJ_per_mol": -46.1, "changing_bonds_ang": ["Si–Si 3.22", "Si–O 1.84", "Si–H 2.46"]}, {"between": ["intermediate 1", "an adduct"], "is_a_saddle": true, "energy_kJ_per_mol": -42.4, "changing_bonds_ang": ["O–H 1.34", "O–H 1.06", "O–H 1.44", "O–H 1.12"]}, {"between": ["the reactants' complex", "an adduct"], "is_a_saddle": false, "energy_kJ_per_mol": -20.1, "changing_bonds_ang": ["Si–O 3.37"]}]}, "starts_in_the_search": 7965, "series": ["SiF₃ bound to a larger piece of Si or SiGe, in which what changes is the group that leaves", "SiF₃–Si(GeH₃)₃ with each etchant"], "structures_ang": {"the separate cluster": ["F 2.687 0.136 1.768", "Si 1.665 1.084 0.967", "F 1.208 2.179 2.052", "F 2.599 1.904 -0.053", "Si -0.078 -0.048 -0.044", "Ge 0.930 -1.687 -1.472", "Ge -1.331 1.587 -1.268", "Ge -1.358 -1.043 1.720", "H 1.826 -0.998 -2.518", "H -0.186 -2.466 -2.192", "H 1.777 -2.665 -0.636", "H -2.502 0.881 -1.976", "H -0.432 2.263 -2.320", "H -1.886 2.654 -0.306", "H -2.540 -1.808 1.096", "H -0.482 -2.025 2.521", "H -1.898 0.049 2.662"], "saddle 1": ["F -3.180 0.513 0.841", "Si -1.626 0.674 0.344", "F -1.438 2.238 0.690", "F -1.874 0.492 -1.238", "Si -0.486 -0.918 1.595", "Ge 0.709 -2.431 0.181", "Ge -2.103 -2.107 2.898", "Ge 1.014 0.262 3.038", "O 0.568 1.092 -0.594", "O 1.038 -0.142 -2.809", "O 0.676 1.674 -4.390", "O 0.066 3.309 -2.347", "H -0.127 -2.806 -1.057", "H 2.048 -1.825 -0.275", "H 0.999 -3.717 0.984", "H -3.118 -2.827 1.987", "H -1.397 -3.166 3.771", "H -2.875 -1.147 3.826", "H 2.045 1.055 2.208", "H 0.239 1.245 3.937", "H 1.766 -0.741 3.936", "H 0.814 0.549 -1.427", "H 1.360 1.135 -0.037", "H 1.940 -0.479 -2.900", "H 1.518 1.910 -4.804", "H 0.910 0.714 -3.595", "H 0.214 2.682 -1.612", "H 0.300 2.761 -3.152"], "intermediate 1": ["F 0.675 0.457 -2.322", "Si -0.920 0.564 -1.649", "F -2.538 0.632 -1.060", "F -1.524 0.461 -3.187", "Si -0.462 -1.350 -0.363", "Ge 1.612 -1.142 0.815", "Ge -0.264 -3.266 -1.780", "Ge -2.136 -1.805 1.277", "O -0.979 2.233 1.671", "O 1.730 2.642 1.905", "O -0.644 2.104 -1.056", "O 1.924 3.062 -0.810", "H 1.430 -0.346 2.129", "H 2.179 -2.526 1.209", "H 2.693 -0.419 -0.017", "H 0.111 -4.534 -0.979", "H 0.824 -3.057 -2.857", "H -1.592 -3.561 -2.515", "H -2.327 -0.593 2.221", "H -1.767 -3.014 2.169", "H -3.511 -2.109 0.639", "H -1.281 1.354 1.950", "H 2.143 1.792 2.124", "H 0.758 2.454 1.914", "H 0.292 2.418 -1.105", "H -0.957 2.191 0.683", "H 2.582 2.452 -1.176", "H 1.950 2.907 0.167"], "saddle 2": ["F 1.076 -1.959 -1.172", "Si 1.245 -0.353 -0.586", "F 1.175 1.300 -0.172", "F 2.716 -0.642 0.174", "Si -0.168 -0.851 1.274", "Ge -1.480 -2.831 1.013", "Ge -1.695 0.904 1.827", "Ge 1.094 -1.203 3.279", "O -0.802 -0.061 -1.585", "O 1.278 2.480 -3.261", "O -1.194 2.571 -2.129", "O 1.875 0.133 -2.119", "H -2.441 -3.088 2.200", "H -0.594 -4.096 0.888", "H -2.360 -2.784 -0.261", "H -0.956 2.204 2.231", "H -2.627 1.277 0.649", "H -2.620 0.542 3.017", "H 1.974 0.024 3.627", "H 2.060 -2.408 3.150", "H 0.217 -1.479 4.527", "H -0.775 -0.472 -2.463", "H -0.292 2.682 -2.527", "H 1.931 3.125 -2.951", "H -0.985 0.901 -1.757", "H -1.171 3.074 -1.301", "H 1.541 1.616 -2.835", "H 1.976 -0.604 -2.736"], "intermediate 2": ["F -2.605 -1.335 0.991", "Si -0.917 -1.543 0.979", "F -0.991 -2.789 -0.201", "F -1.009 -2.734 2.193", "Si -0.687 0.071 -0.810", "Ge -1.990 -0.617 -2.700", "Ge 1.476 0.450 -1.766", "Ge -1.528 2.265 -0.343", "O -0.559 -0.336 2.186", "O 2.945 -0.242 1.561", "O 1.197 1.658 2.336", "O 1.065 -1.996 0.937", "H -3.456 -0.942 -2.315", "H -2.065 0.456 -3.817", "H -1.426 -1.895 -3.370", "H 2.266 -0.871 -1.945", "H 2.369 1.379 -0.907", "H 1.401 1.103 -3.170", "H -2.851 2.223 0.463", "H -1.828 3.083 -1.625", "H -0.547 3.133 0.487", "H -0.625 -0.685 3.087", "H 3.412 0.016 0.752", "H 2.412 0.556 1.816", "H 0.965 2.330 1.676", "H 0.485 0.964 2.252", "H 1.334 -2.405 0.099", "H 1.758 -1.298 1.154"], "saddle 3": ["F -0.639 -3.024 -0.777", "Si -1.774 -2.003 -0.113", "F -2.757 -3.187 0.462", "F -2.597 -0.734 0.608", "Si 0.251 0.501 -0.871", "Ge -1.125 2.417 -0.349", "Ge 1.129 1.404 -2.937", "Ge 2.133 1.177 0.492", "O -0.669 -1.899 1.300", "O -0.698 0.180 2.848", "O 1.828 -2.627 1.223", "O -2.378 -1.647 -1.638", "H -1.679 2.383 1.111", "H -0.514 3.849 -0.476", "H -2.414 2.480 -1.225", "H 1.672 2.869 -2.921", "H 0.082 1.402 -4.093", "H 2.318 0.571 -3.507", "H 3.305 0.144 0.440", "H 1.799 1.246 2.018", "H 2.828 2.547 0.215", "H 0.295 -2.200 1.215", "H -1.261 0.859 2.438", "H 0.200 0.551 2.781", "H 2.380 -1.907 0.875", "H 1.987 -3.372 0.621", "H -0.712 -1.081 1.904", "H -2.990 -0.898 -1.644"], "intermediate 3": ["F 1.246 1.183 2.723", "Si 2.112 -0.072 2.155", "F 3.729 0.067 2.039", "F 2.242 -0.723 3.693", "Si -1.017 1.028 -0.377", "Ge -2.183 -0.585 0.989", "Ge -1.728 0.133 -2.499", "Ge -2.620 2.817 -0.196", "O 2.026 0.751 0.522", "O 3.099 -0.446 -1.509", "O 1.173 -2.312 -1.092", "O 1.350 -1.400 1.525", "H -3.735 -0.641 0.848", "H -1.940 -0.374 2.512", "H -1.717 -2.045 0.718", "H -1.102 -1.270 -2.771", "H -3.257 -0.084 -2.709", "H -1.282 0.994 -3.716", "H -2.319 4.004 -1.157", "H -2.641 3.458 1.222", "H -4.106 2.444 -0.482", "H 1.065 0.940 0.185", "H 2.516 0.307 -0.255", "H 3.973 -0.831 -1.342", "H 2.465 -1.211 -1.499", "H 0.354 -2.014 -1.520", "H 1.110 -1.998 -0.162", "H 1.188 -2.119 2.155"], "saddle 4": ["F 1.281 1.143 2.795", "Si 2.170 -0.042 2.105", "F 3.783 0.164 1.919", "F 2.438 -0.721 3.630", "Si -1.048 0.859 -0.266", "Ge -2.253 -0.699 1.115", "Ge -1.621 0.021 -2.445", "Ge -2.436 2.815 -0.116", "O 1.915 0.778 0.545", "O 3.005 -0.379 -1.606", "O 1.245 -2.384 -1.038", "O 1.437 -1.425 1.538", "H -3.794 -0.731 0.912", "H -2.044 -0.427 2.630", "H -1.777 -2.160 0.889", "H -1.122 -1.438 -2.651", "H -3.141 -0.024 -2.765", "H -0.978 0.838 -3.599", "H -1.970 3.949 -1.068", "H -2.425 3.438 1.307", "H -3.933 2.576 -0.455", "H 0.763 0.879 0.201", "H 2.384 0.391 -0.250", "H 2.380 -1.148 -1.566", "H 2.771 0.102 -2.414", "H 0.377 -2.175 -1.418", "H 1.209 -2.052 -0.110", "H 1.385 -2.148 2.181"], "the products' complex": ["F -0.604 -3.834 -0.902", "Si -0.091 -2.480 -1.775", "F 0.422 -1.132 -2.699", "F 0.010 -3.407 -3.130", "Si 0.254 1.463 0.541", "Ge 2.505 1.402 -0.254", "Ge 0.148 2.873 2.469", "Ge -1.241 2.295 -1.126", "O -2.228 -1.869 1.271", "O 0.458 -2.575 1.948", "O 1.247 -2.361 -0.774", "O -1.546 -1.725 -1.415", "H 2.679 0.427 -1.437", "H 3.467 0.960 0.871", "H 2.939 2.806 -0.726", "H -1.285 2.935 3.040", "H 1.085 2.361 3.584", "H 0.579 4.310 2.109", "H -1.308 1.369 -2.359", "H -2.669 2.429 -0.554", "H -0.785 3.690 -1.602", "H -2.043 -1.788 0.305", "H 0.826 -2.520 1.041", "H -2.368 -0.958 1.569", "H -0.167 0.095 0.933", "H 1.821 -1.608 -0.977", "H -1.619 -0.827 -1.771", "H -0.484 -2.332 1.820"], "saddle 5": ["F 3.127 0.601 -0.763", "Si 2.625 1.189 0.641", "F 2.624 0.067 1.785", "F 3.977 1.972 1.079", "Si 0.347 -0.676 -0.443", "Ge -1.878 -1.562 -0.117", "Ge -0.012 0.115 -2.690", "Ge 1.425 -2.764 -0.980", "O 1.565 2.378 0.675", "O -0.907 2.714 -0.025", "O -2.475 1.647 1.931", "O -0.369 0.158 2.872", "H -2.058 -2.276 1.254", "H -2.351 -2.608 -1.172", "H -2.982 -0.465 -0.137", "H 1.293 0.589 -3.389", "H -0.667 -0.879 -3.694", "H -0.947 1.363 -2.722", "H 2.880 -2.574 -1.496", "H 0.735 -3.656 -2.055", "H 1.569 -3.692 0.262", "H 0.601 2.373 0.377", "H -1.148 2.311 -0.875", "H -1.530 2.324 0.642", "H -3.073 1.020 1.493", "H -1.777 1.077 2.339", "H -0.633 -0.713 3.207", "H 0.038 -0.033 1.999"], "intermediate 4": ["F -0.407 2.105 3.487", "Si -1.558 1.329 2.714", "F -1.856 2.137 1.378", "F -2.861 1.518 3.611", "Si -0.271 0.192 -1.594", "Ge -0.830 2.355 -2.516", "Ge 1.561 0.988 -0.230", "Ge 1.121 -0.510 -3.442", "O -1.868 -1.689 0.643", "O 1.286 -1.558 2.654", "O -1.171 -0.184 2.494", "O 0.039 -3.557 1.204", "H -1.826 2.260 -3.711", "H 0.350 3.214 -3.068", "H -1.544 3.292 -1.498", "H 1.104 1.749 1.048", "H 2.595 1.950 -0.896", "H 2.445 -0.173 0.327", "H 2.197 0.498 -3.954", "H 1.928 -1.806 -3.127", "H 0.299 -0.873 -4.715", "H -1.232 -2.443 0.764", "H 1.882 -1.098 2.039", "H -1.517 -0.812 1.709", "H 0.489 -0.988 2.685", "H -1.517 -1.197 -0.151", "H 0.577 -3.793 0.433", "H 0.585 -2.907 1.711"], "saddle 6": ["F 0.137 3.250 -1.324", "Si -1.344 2.650 -1.342", "F -2.255 3.827 -1.928", "F -1.777 2.549 0.192", "Si 1.481 -0.099 0.446", "Ge 1.820 1.803 1.893", "Ge 3.161 -1.509 1.455", "Ge -0.390 -1.057 1.637", "O -1.498 1.311 -2.140", "O -3.185 -0.681 -1.136", "O 0.171 -0.385 -2.535", "O -1.304 -2.513 -1.941", "H 0.695 2.872 1.800", "H 3.124 2.584 1.550", "H 1.944 1.498 3.418", "H 4.612 -1.075 1.091", "H 3.163 -1.602 3.012", "H 3.068 -2.987 0.976", "H -0.727 -2.494 1.134", "H -1.719 -0.267 1.441", "H -0.267 -1.213 3.186", "H -0.646 0.475 -2.366", "H -2.667 0.075 -1.494", "H -3.051 -0.624 -0.175", "H 0.763 -0.289 -1.721", "H -0.325 -1.248 -2.375", "H -2.057 -1.955 -1.619", "H -0.925 -2.894 -1.133"], "intermediate 5": ["F -0.389 2.072 3.542", "Si -1.556 1.282 2.776", "F -1.847 2.159 1.466", "F -2.848 1.543 3.694", "Si -0.220 0.200 -1.557", "Ge -0.844 2.335 -2.488", "Ge 1.627 0.999 -0.225", "Ge 1.091 -0.586 -3.423", "O -1.747 -1.646 0.583", "O 1.147 -1.512 2.690", "O -1.245 -0.222 2.521", "O 0.063 -3.443 1.100", "H -1.902 2.211 -3.623", "H 0.308 3.176 -3.119", "H -1.498 3.286 -1.445", "H 1.176 1.809 1.023", "H 2.674 1.916 -0.928", "H 2.483 -0.164 0.367", "H 2.161 0.393 -3.994", "H 1.885 -1.883 -3.089", "H 0.218 -0.972 -4.653", "H -1.090 -2.416 0.708", "H 1.773 -1.013 2.142", "H -1.582 -1.008 1.441", "H 0.318 -0.969 2.679", "H -1.374 -1.102 -0.206", "H 0.637 -3.623 0.339", "H 0.580 -2.822 1.680"], "saddle 7": ["F -2.432 2.520 -0.301", "Si -1.956 2.374 -1.828", "F -0.690 3.358 -1.936", "F -3.098 3.156 -2.645", "Si 0.065 -0.359 1.322", "Ge 1.221 1.712 0.927", "Ge 1.934 -1.873 1.237", "Ge -0.325 -0.224 3.689", "O -1.690 0.918 -2.300", "O -1.926 -1.181 -0.873", "O -0.048 -2.587 -2.152", "O 0.805 -0.059 -2.741", "H 2.444 1.963 1.854", "H 0.316 2.961 1.096", "H 1.782 1.804 -0.519", "H 3.113 -1.553 2.200", "H 1.527 -3.337 1.558", "H 2.566 -1.929 -0.182", "H -0.866 -1.557 4.275", "H -1.387 0.848 4.054", "H 0.927 0.126 4.540", "H 0.537 -2.996 -1.495", "H -1.909 -0.336 -1.460", "H -1.251 -0.854 0.047", "H 0.391 -1.729 -2.387", "H 1.357 0.306 -2.032", "H -1.321 -1.826 -1.349", "H -0.086 0.356 -2.598"]}, "run_times": ["search by a learned potential (OrbMol-v2) plus a model of solvation (28 atoms): 900 s on 32 vCPUs (AMD EPYC).", "convergence of saddles, with the descents to their ends, by B3LYP-D4 in C-PCM water, in PySCF, 15 runs (28 atoms): 629 to 1,788 s each on 16 vCPUs (AMD EPYC, Intel Xeon).", "relaxation of the lowest candidates by B3LYP-D4 in C-PCM water, in PySCF, 9 runs (28 atoms): 91 to 1,281 s each on 16 vCPUs (AMD EPYC, Intel Xeon).", "vibrations by B3LYP-D4 in C-PCM water, in PySCF, 14 runs (28 atoms): 966 to 1,350 s each on 32 vCPUs (AMD EPYC, Intel Xeon).", "def2-TZVPD single points in PySCF, in four functionals in SMD water, and in ωB97M-V also in C-PCM and a vacuum, 17 runs (28 atoms): 652 to 1,151 s each on 8 vCPUs (AMD EPYC, Intel Xeon).", "search by a learned potential (OrbMol-v2) plus a model of solvation, 3 runs (11 to 17 atoms): 53 to 298 s each on 16 vCPUs (AMD EPYC, Intel Xeon).", "relaxation of the lowest candidates by B3LYP-D4 in C-PCM water, in PySCF (17 atoms): 236 s on 8 vCPUs (AMD EPYC).", "vibrations by B3LYP-D4 in C-PCM water, in PySCF, 2 runs (14 to 17 atoms): 179 to 589 s each on 16 vCPUs (AMD EPYC).", "relaxation of the lowest candidates by B3LYP-D4 in C-PCM water, in PySCF, 4 runs (3 to 14 atoms): 16 to 132 s each on 4 vCPUs (AMD EPYC).", "vibrations by B3LYP-D4 in C-PCM water, in PySCF, 3 runs (3 to 11 atoms): 7 to 101 s each on 4 vCPUs (AMD EPYC).", "search by a learned potential (OrbMol-v2) plus a model of solvation, 2 runs (3 to 6 atoms): 10 to 93 s each on 4 vCPUs (AMD EPYC).", "def2-TZVPD single points in PySCF, in four functionals in SMD water, and in ωB97M-V also in C-PCM and a vacuum, 5 runs (3 to 17 atoms): 18 to 368 s each on 4 vCPUs (AMD EPYC)."]}